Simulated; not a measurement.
{"formula": "BaFeIrO6", "space_group": "P312", "property": "band gap", "method": {"name": "HSE06, without phonons or spin–orbit coupling", "program": "dft", "known_error": "In our tests on 44 magnetic insulators of 3d metals, HSE06 missed the measured gap, mostly an edge of absorption, by 0.7 eV on average, and was usually too wide."}, "notes": ["Those differ slightly, which adds to the error of any difference between the runs, and can by itself fail a check.", "Whether the gap is direct is judged in the zone of the magnetic cell, which is twice as large as the crystal's primitive cell and folds its bands.", "HSE06 with spin–orbit coupling isn't set up here for magnets.", "Spin–orbit coupling, which is left out, may change this gap.", "An atomic sphere holds only a third to three quarters of a 4d or 5d ion's spin.", "The remaining notes are on the crystal's structure and ground state.", "The magnetic orders were compared without spin–orbit coupling, which is strong on Ir, and can change which is lowest.", "r²SCAN+U can choose the wrong magnetic order, or give one to a crystal that really has none."], "caution": "Some of these results are doubtful; see the notes after them.", "structure": {"cell": {"a": 5.245, "c": 5.638}, "sites": [["Ba", "1a", 0, 0, 0], ["Fe", "1d", "1/3", "2/3", 0.5], ["Ir", "1f", "2/3", "1/3", 0.5], ["O", "6l", 0.4005, 0.0134, 0.6927]], "relaxed_in": "r²SCAN+U (U = 2.5 eV on Fe)", "starting_structure": "a calculated one from the Alexandria database"}, "values": {"band_gap_eV": 0.77, "gap_type": "indirect", "least_direct_gap_eV": 0.87, "band_gap_with_spin_orbit_eV": null, "sizes_of_the_largest_moments_within_atomic_spheres_μB": {"Fe": 3.58, "Ir": 1.12, "O": 0.27}}, "ground_state": {"method": "r²SCAN+U", "program": "dft", "energy_above_hull_meV_per_atom": 63, "band_gap_eV": 0.0, "band_gap_with_spin_orbit_eV": 0.0, "magnetic_order": "antiferromagnetic", "kind_of_order_is_decided_in_this_method": false}, "notes_on_the_results": {"notes": ["HSE06 can hold up moments and open a false gap in a compound of a 4d or 5d metal that is really a metal, as many ruthenates and molybdates are.", "The structure was relaxed as a metal's, since r²SCAN+U leaves it no gap.", "The remaining notes are on the crystal's structure and ground state.", "The magnetic order is undecided, since the lowest states are too close to rank with confidence.", "A distortion to a lower symmetry strains the crystal by up to 2.0% and shifts atoms by up to 0.07 Å, which is averaged out in the structure that is given.", "The crystal comes out as a metal with its U, which suits insulators: a U favours moments, and an order of charges or orbitals that would open a gap can be missed."]}, "run_times": {"this_property": ["HSE06 single point with band energies, 2 runs (18 atoms, 75 k-points, spin-polarised): 2.3 min (bands at 7 k-points) and 3.5 min (bands at 9 k-points) on 16 vCPUs (AMD EPYC).", "PBEsol+U single point (18 atoms, 12 k-points, spin-polarised): 22 s on 4 vCPUs (AMD EPYC).", "PBEsol+U search for the lowest filling of the orbitals (18 atoms, 12 k-points, spin-polarised, light settings): 10 s on 4 vCPUs (AMD EPYC).", "PBEsol+U single point, 5 runs (18 atoms, 12 k-points, spin-polarised): 10 to 17 s each on 4 vCPUs (AMD EPYC), summing to 62 s.", "HSE06 single point with band energies (18 atoms, 75 k-points, bands at 7 k-points, spin-polarised): 4.9 min on 32 vCPUs (AMD EPYC).", "Together these used 4.3 vCPU-hours."]}}